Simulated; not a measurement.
{"material": "amorphous SiO₂/largely crystalline HfO₂ with an oxide layer of Pm, at 10.9×10¹⁴ cations/cm²", "family": "thinner and thicker dipole layers between amorphous silica and largely crystalline hafnia", "design": {"dopant": "Pm", "codopant": null, "share": 50, "cations": 12}, "added_cations_1e14_per_cm2": {"Pm": 10.88}, "method": "Learned potentials made this structure. NEP89 quenched the two films, and PET-MAD relaxed them, and then, with every mass set to 25 u, melted the middle of the stack at 5000 K, held it at 3200 K for 4.5 ps, cooled it to 1400 K in 9 ps and then to 100 K, and relaxed it. r²SCAN in our DFT code at 500 eV (PAW, Γ point, dipole correction) then relaxed it for up to 12 steps, towards 0.12 eV/Å. Atoms tagged 0 stayed where the potentials put them, and those tagged 2 moved as one body. The undoped stacks' and crystalline oxides' values were calculated beforehand in our DFT code, with the same PAW files. A threshold shift is the vacuum step of a blank, which is the same stack with a layer of HfO₂, less this stack's. The learned potential is poor for open 4f shells, so it melted La in place of Pm, and only the DFT relaxation tells the two apart. There Pm is trivalent, with its 4f electrons held in the core, so their levels are left out of the gap. The blank's layer has as many cations as this one. What HSE06 adds to the blank is taken from a blank with eight. No cell was tested for whether bonds still join the silica to the hafnia.", "check_against_measurements": "At this dose the method failed its check. With La, Al and Y, mean shifts from the blank were 0.37 V off, where predicting no shift gives 0.29, though the three came out in the measured order. From the stack with no layer, which wasn't the check's zero, they were 0.20 V off. The measured values were interpolated or scaled from other doses, and the other elements and quantities are unchecked at this one. No measured shift was compared for Pm.", "limits": "There is no silicon channel, gate metal or fixed charge, and the layer was put at the interface by hand. The potentials have no explicit long-range electrostatics. PET-MAD's energies favour large dipoles more than r²SCAN's do, so it probably exaggerates differences between layers. The slab's free faces can set its gap. The melt's height is fixed by an assumed volume for each oxide, which the added thickness mostly repeats.", "note": "This is one small glass. Its step scatters from glass to glass by 0.6 to 1.2 V, depending on the layer, so only the mean of many is a prediction. A state's shares are as our DFT code divides it among the atoms, and another division would give other shares.", "caution": "Some of these results are doubtful; see the notes after them.", "zero_of_the_shifts": "The blank only adds HfO₂ to HfO₂, which should shift nothing, yet its vacuum step lies 0.41 ± 0.05 V from that of the stack with no layer, for an unknown cause. So the zero of these shifts is unsure by about that much, and those from the blank were mostly more negative than the measured ones.", "threshold_shift_of_all_cells_V": {"mean": -0.833, "standard_error": 0.078, "cells": 128, "mean_from_the_stack_with_no_layer": -0.423}, "r2SCAN": {"vacuum_step_hafnia_less_silica_eV": -1.148, "slab_gap_eV": 3.93, "highest_filled_state_shares": {"O": 0.92, "Si": 0.01, "Hf": 0.0, "Pm": 0.07}, "lowest_empty_state_shares": {"O": 0.39, "Si": 0.0, "Hf": 0.61, "Pm": 0.0}, "threshold_shift_V": -0.939, "largest_force_left_eV_per_angstrom": 0.046, "dopants": {"Pm": {"effective_coordination_number": 5.52, "oxygen_bond_angstrom": 2.369, "share_of_its_oxygens_on_Si": 0.28, "share_of_its_oxygens_on_Hf": 0.65}}, "Si_O_Si_bridges": 44, "oxygens_on_one_Si": 9, "O_O_bonds": 0}, "structure_from_the_learned_potentials": {"cell_angstrom": [10.5, 10.5, 31.0], "elements": "O O Si O Si O O O O O Si Si O O O O O O O Si O O Si O O O O O Si O O O O Si O Si O Si O O Si O O O Si O O O Si O Si Si Si Si Si O O O O O O O O O Si Si Si Si O Si O Si O O O Hf O O O O O O O Hf Hf O O O O O Hf Hf O O O O O O Hf Hf O O Hf O Hf O O Hf Hf O Hf Hf O O Hf O Hf O O Hf O O O O O O Hf O Hf O O Hf O O O Hf O Hf Hf O O Hf Hf O Pm O Pm O O Pm O O O O O Pm Pm Pm O O Pm Pm Pm Pm O Pm O O O O O O Pm O", "tags": "111011001000011111000100110010101011101010011011010000000011000001111111212212121112222111212211112111111221122112221222212122221122111211222112111111111111111111111111111111", "positions_angstrom": [[0.58, 5.633, 15.346], [10.278, 4.206, 9.663], [2.011, 0.568, 9.522], [2.556, 7.418, 8.77], [3.624, 2.141, 13.756], [6.982, 1.962, 15.921], [2.048, 0.667, 7.943], [3.734, 3.728, 6.009], [1.635, 9.547, 9.92], [0.396, 8.59, 7.725], [4.088, 7.032, 8.42], [5.14, 9.681, 6.891], [4.251, 5.845, 7.332], [2.945, 0.688, 13.954], [4.988, 10.289, 11.97], [4.67, 2.653, 14.878], [0.561, 7.234, 10.199], [0.717, 5.251, 11.994], [7.866, 5.01, 7.62], [4.957, 4.532, 6.694], [5.914, 10.472, 8.092], [8.158, 0.03, 9.426], [1.022, 4.642, 8.583], [4.654, 8.32, 7.63], [6.096, 1.565, 10.349], [6.305, 8.921, 10.213], [7.579, 8.41, 7.921], [7.849, 2.363, 8.36], [10.155, 1.458, 11.107], [9.134, 9.117, 5.849], [10.158, 0.166, 12.017], [1.551, 3.405, 7.671], [7.195, 4.349, 9.955], [1.189, 8.236, 9.074], [7.247, 8.98, 12.782], [10.198, 4.18, 11.309], [4.94, 7.78, 12.169], [7.139, 3.821, 8.44], [1.835, 7.417, 12.307], [9.204, 5.132, 5.477], [1.778, 6.215, 11.122], [6.347, 9.361, 5.815], [3.873, 10.435, 6.218], [2.048, 5.199, 9.727], [6.002, 9.006, 11.796], [7.524, 7.031, 5.734], [3.397, 5.663, 11.737], [0.709, 1.434, 9.893], [2.306, 0.413, 6.359], [3.42, 1.013, 10.193], [7.704, 5.474, 6.072], [7.001, 9.549, 8.915], [0.225, 5.644, 5.865], [2.143, 3.384, 6.129], [7.676, 8.526, 6.296], [5.615, 3.677, 7.911], [6.231, 4.824, 5.665], [2.024, 1.841, 5.626], [4.871, 6.612, 9.768], [8.672, 2.027, 10.815], [0.423, 7.21, 5.409], [0.58, 5.734, 7.459], [1.295, 9.807, 5.694], [1.266, 4.502, 5.3], [0.193, 8.676, 6.134], [4.823, 6.329, 11.37], [7.58, 5.393, 11.152], [7.611, 1.529, 9.738], [0.201, 2.759, 11.956], [5.481, 2.387, 16.278], [4.372, 2.267, 12.299], [4.728, 1.182, 11.161], [9.165, 6.95, 23.865], [5.9, 7.848, 20.519], [7.415, 9.702, 25.638], [5.668, 8.413, 25.259], [3.982, 0.413, 22.041], [2.17, 4.43, 23.675], [0.724, 8.616, 21.092], [3.919, 2.02, 25.697], [9.577, 5.022, 19.782], [7.407, 5.087, 21.883], [4.837, 9.156, 15.314], [9.172, 3.171, 25.263], [0.417, 0.586, 24.164], [5.673, 4.421, 23.678], [0.421, 2.02, 25.692], [7.965, 8.804, 16.628], [0.369, 0.422, 22.022], [7.384, 0.016, 21.914], [9.166, 8.414, 25.257], [9.349, 9.552, 21.559], [3.912, 9.704, 25.633], [7.416, 7.262, 25.685], [3.782, 3.226, 21.546], [2.25, 0.489, 19.727], [3.962, 5.761, 21.99], [5.776, 0.031, 19.732], [7.417, 5.831, 24.159], [8.931, 2.231, 16.442], [8.972, 10.359, 19.756], [2.054, 6.099, 20.031], [5.465, 9.554, 21.487], [0.597, 3.177, 21.606], [2.182, 10.02, 21.483], [3.914, 7.264, 25.685], [3.917, 4.459, 25.63], [2.137, 4.405, 21.386], [9.358, 4.986, 14.764], [0.413, 9.705, 25.629], [3.916, 5.833, 24.159], [9.314, 4.208, 21.64], [6.144, 2.835, 20.307], [7.421, 2.018, 25.7], [3.918, 0.586, 24.171], [0.419, 4.46, 25.626], [4.07, 6.876, 20.155], [5.671, 9.672, 23.68], [2.168, 6.952, 23.861], [5.672, 3.168, 25.265], [2.17, 1.7, 23.876], [8.739, 6.802, 14.176], [5.667, 6.946, 23.868], [10.19, 7.294, 18.336], [2.165, 9.676, 23.675], [9.169, 4.425, 23.675], [2.17, 3.172, 25.261], [5.67, 1.697, 23.883], [4.701, 5.724, 17.027], [0.101, 2.83, 17.552], [9.168, 1.7, 23.879], [7.419, 0.583, 24.172], [0.354, 5.71, 22.035], [8.705, 2.437, 21.032], [8.089, 2.15, 18.38], [2.166, 8.416, 25.254], [8.81, 7.767, 20.85], [5.497, 4.34, 21.55], [0.416, 5.835, 24.153], [7.422, 4.458, 25.633], [9.161, 9.675, 23.678], [7.425, 1.266, 20.048], [0.082, 6.894, 20.263], [0.418, 7.264, 25.681], [3.902, 9.556, 17.26], [6.108, 5.495, 11.913], [7.644, 8.203, 18.732], [6.621, 6.434, 17.499], [2.92, 4.887, 16.636], [9.691, 8.176, 12.238], [2.338, 3.119, 13.846], [8.746, 4.54, 12.018], [8.659, 4.522, 16.533], [2.08, 3.492, 19.48], [5.169, 5.193, 19.692], [6.689, 7.858, 14.962], [7.419, 4.502, 18.606], [0.948, 4.925, 17.735], [5.53, 3.798, 17.166], [8.214, 6.818, 10.923], [2.934, 8.893, 13.864], [0.248, 1.846, 19.633], [2.654, 5.283, 14.273], [0.536, 1.176, 14.058], [9.923, 0.561, 16.015], [3.975, 2.144, 19.436], [0.467, 9.176, 14.03], [9.583, 2.972, 14.603], [4.715, 6.285, 15.159], [3.567, 8.606, 21.077], [4.609, 1.37, 17.208], [2.151, 8.919, 16.151], [10.309, 8.678, 16.152], [3.994, 7.285, 18.179]]}, "structure_after_r2SCAN": {"cell_angstrom": [10.5, 10.5, 31.0], "elements": "O O Si O Si O O O O O Si Si O O O O O O O Si O O Si O O O O O Si O O O O Si O Si O Si O O Si O O O Si O O O Si O Si Si Si Si Si O O O O O O O O O Si Si Si Si O Si O Si O O O Hf O O O O O O O Hf Hf O O O O O Hf Hf O O O O O O Hf Hf O O Hf O Hf O O Hf Hf O Hf Hf O O Hf O Hf O O Hf O O O O O O Hf O Hf O O Hf O O O Hf O Hf Hf O O Hf Hf O Pm O Pm O O Pm O O O O O Pm Pm Pm O O Pm Pm Pm Pm O Pm O O O O O O Pm O", "tags": "111011001000011111000100110010101011101010011011010000000011000001111111212212121112222111212211112111111221122112221222212122221122111211222112111111111111111111111111111111", "positions_angstrom": [[0.564, 5.586, 15.097], [10.257, 4.209, 9.621], [1.92, 0.574, 9.508], [2.556, 7.418, 8.77], [3.494, 2.187, 13.574], [6.894, 2.014, 15.512], [2.048, 0.667, 7.943], [3.734, 3.728, 6.009], [1.616, 9.546, 9.923], [0.396, 8.59, 7.725], [4.088, 7.032, 8.42], [5.14, 9.681, 6.891], [4.251, 5.845, 7.332], [2.867, 0.701, 13.72], [4.962, 10.336, 11.888], [4.509, 2.765, 14.682], [0.586, 7.257, 10.243], [0.745, 5.178, 11.966], [7.866, 5.01, 7.62], [4.957, 4.532, 6.694], [5.914, 10.472, 8.092], [8.133, 0.049, 9.439], [1.022, 4.642, 8.583], [4.654, 8.32, 7.63], [6.004, 1.596, 10.245], [6.29, 8.9, 10.183], [7.579, 8.41, 7.921], [7.849, 2.363, 8.36], [10.03, 1.436, 11.006], [9.134, 9.117, 5.849], [10.024, 0.146, 11.91], [1.551, 3.405, 7.671], [7.195, 4.36, 9.951], [1.189, 8.236, 9.074], [7.222, 8.99, 12.711], [10.205, 4.152, 11.261], [4.887, 7.822, 12.119], [7.139, 3.821, 8.44], [1.866, 7.301, 12.393], [9.204, 5.132, 5.477], [1.786, 6.196, 11.13], [6.347, 9.361, 5.815], [3.873, 10.435, 6.218], [2.041, 5.205, 9.716], [5.954, 9.043, 11.754], [7.524, 7.031, 5.734], [3.43, 5.622, 11.701], [0.541, 1.368, 9.758], [2.306, 0.413, 6.359], [3.308, 1.046, 10.183], [7.704, 5.474, 6.072], [7.001, 9.549, 8.915], [0.225, 5.644, 5.865], [2.143, 3.384, 6.129], [7.676, 8.526, 6.296], [5.615, 3.677, 7.911], [6.231, 4.824, 5.665], [2.024, 1.841, 5.626], [4.883, 6.606, 9.755], [8.555, 2.068, 10.828], [0.423, 7.21, 5.409], [0.58, 5.734, 7.459], [1.295, 9.807, 5.694], [1.266, 4.502, 5.3], [0.193, 8.676, 6.134], [4.832, 6.346, 11.362], [7.605, 5.437, 11.106], [7.537, 1.54, 9.723], [0.185, 2.698, 11.826], [5.435, 2.473, 15.994], [4.311, 2.351, 12.165], [4.656, 1.22, 11.085], [9.101, 7.084, 23.368], [5.866, 8.045, 19.984], [7.351, 9.837, 25.142], [5.604, 8.548, 24.762], [3.909, 0.577, 21.529], [2.105, 4.565, 23.179], [0.675, 8.741, 20.564], [3.855, 2.154, 25.201], [9.484, 5.154, 19.278], [7.356, 5.24, 21.42], [4.835, 9.186, 15.084], [9.107, 3.306, 24.767], [0.353, 0.721, 23.668], [5.609, 4.556, 23.182], [0.357, 2.155, 25.196], [7.944, 8.922, 16.282], [0.316, 0.541, 21.525], [7.329, 0.149, 21.434], [9.102, 8.549, 24.761], [9.29, 9.672, 21.06], [3.848, 9.839, 25.136], [7.352, 7.397, 25.189], [3.746, 3.38, 21.11], [2.188, 0.566, 19.269], [3.904, 5.897, 21.502], [5.625, 0.232, 19.308], [7.353, 5.966, 23.662], [8.857, 2.27, 16.055], [8.922, 10.491, 19.276], [1.998, 6.194, 19.502], [5.411, 9.695, 21.014], [0.529, 3.314, 21.164], [2.123, 10.101, 21.015], [3.85, 7.399, 25.188], [3.853, 4.594, 25.134], [2.089, 4.516, 20.888], [9.346, 5.026, 14.418], [0.348, 9.84, 25.133], [3.851, 5.968, 23.662], [9.247, 4.341, 21.139], [6.082, 2.971, 19.862], [7.357, 2.152, 25.203], [3.854, 0.721, 23.674], [0.355, 4.595, 25.13], [4.039, 7.029, 19.705], [5.607, 9.807, 23.184], [2.104, 7.087, 23.364], [5.607, 3.303, 24.769], [2.106, 1.835, 23.38], [8.799, 6.935, 13.987], [5.603, 7.081, 23.372], [10.093, 7.391, 17.865], [2.1, 9.811, 23.178], [9.105, 4.56, 23.179], [2.106, 3.306, 24.764], [5.606, 1.832, 23.387], [4.648, 5.821, 16.703], [-0.03, 2.876, 17.256], [9.104, 1.835, 23.383], [7.354, 0.718, 23.675], [0.292, 5.841, 21.534], [8.67, 2.578, 20.494], [7.905, 2.287, 17.914], [2.102, 8.551, 24.758], [8.778, 7.878, 20.396], [5.46, 4.487, 21.052], [0.352, 5.97, 23.657], [7.358, 4.593, 25.137], [9.097, 9.81, 23.182], [7.356, 1.388, 19.562], [0.048, 7.015, 19.776], [0.353, 7.399, 25.184], [3.907, 9.698, 16.959], [6.158, 5.572, 11.899], [7.668, 8.158, 18.3], [6.632, 6.528, 17.056], [2.873, 4.994, 16.415], [9.638, 8.242, 12.184], [2.181, 3.116, 13.671], [8.769, 4.573, 12.001], [8.578, 4.56, 16.151], [2.033, 3.527, 19.061], [5.181, 5.383, 19.216], [6.665, 7.863, 14.784], [7.365, 4.549, 18.138], [0.842, 4.92, 17.372], [5.531, 3.914, 16.809], [8.28, 6.829, 10.84], [2.89, 8.927, 13.791], [0.247, 1.945, 19.292], [2.601, 5.265, 14.098], [0.529, 1.176, 13.834], [9.896, 0.602, 15.718], [3.915, 2.134, 19.175], [0.495, 9.236, 13.81], [9.605, 2.996, 14.301], [4.631, 6.344, 14.828], [3.533, 8.687, 20.733], [4.587, 1.486, 16.981], [2.098, 9.091, 15.955], [10.264, 8.827, 15.872], [4.018, 7.492, 17.766]]}, "notes_on_the_results": {"known_limit": "Where our DFT code holds a lanthanide's 4f shell in the core, it uses pslibrary's PAW files with an added f projector. That projector was set by agreement with VASP, so a repeat in VASP isn't wholly independent. "}, "run_times": ["melt and quench of 2 cells with the learned potential PET-MAD, 64 runs (174 atoms): 4,081 to 6,000 s each on 4 vCPUs (AMD EPYC).", "r²SCAN relaxation in our DFT code, 128 runs (174 atoms): 169 to 997 s each on 16 vCPUs (AMD EPYC, Intel Xeon).", "HSE06 single point in our DFT code, 4 runs (174 atoms): 548 to 1,548 s each on 16 vCPUs (AMD EPYC, Intel Xeon)."]}